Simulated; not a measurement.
{"formula": "PbVO3Cl", "space_group": "Pnma", "property": "Seebeck coefficient against doping and temperature", "of": {"carriers": "holes"}, "method": {"name": "Boltzmann equation at a constant relaxation time, on HSE06's bands with spin–orbit coupling, as our own script fitted them to its levels and r²SCAN's", "program": "The DFT code and BoltzTraP2 26.3.1", "known_error": "In our only tests with gaps over 1 eV in r²SCAN, on three oxides and TiCoSb, whose gaps reach 2.2 eV, it fell short of all 14 measured coefficients, typically by a third. Our checks add no k-points between the lines that a note describes, so a value can occasionally be off by several times what they show, above all where many bands cross near an edge, as in a supercell."}, "notes": ["Each mass is that of one parabolic band with as many holes and the same conductivity or Seebeck coefficient.", "The values without an axis are for grains of all orientations side by side.", "While one sign of carrier conducts, the coefficient depends on how the relaxation time changes with energy, and not on its length. The second set of values has scattering in proportion to the density of states, which in doped crystals missed measurements by more, nearly always falling short, and sometimes had the wrong sign.", "Doping only moves the Fermi level in the static crystal's bands, which is crude at 10²¹ per cm³. Phonon drag and polarons are left out, and whether the crystal can be so doped or so heated isn't calculated.", "The remaining notes are on the crystal's structure and ground state.", "In our tests on thirteen oxides of pentavalent V, the gap in r²SCAN was from 13% narrower than the measured one to 30% wider, and more often wider."], "caution": "Some of these results are doubtful; see the notes after them.", "values": {"net_doping_per_cm3": [1e+18, 1e+19, 1e+20, 1e+21], "seebeck_coefficient_microvolt_per_K": {"300 K": [660, 462, 271, 112], "600 K": [757, 559, 362, 173], "900 K": [801, 603, 405, 210]}, "seebeck_coefficient_with_scattering_by_density_of_states_microvolt_per_K": {"300 K": [572, 374, 184, 35], "600 K": [682, 484, 288, 110], "900 K": [756, 557, 360, 178]}, "seebeck_coefficient_by_axis_microvolt_per_K": {"a": {"300 K": [684, 486, 290, 111], "600 K": [753, 555, 357, 161], "900 K": [785, 587, 388, 189]}, "b": {"300 K": [669, 471, 280, 117], "600 K": [774, 575, 378, 192], "900 K": [833, 635, 437, 245]}, "c": {"300 K": [644, 446, 257, 110], "600 K": [748, 550, 353, 165], "900 K": [785, 587, 388, 191]}}, "conductivity_over_relaxation_time_1e18_per_ohm_m_s": {"300 K": [0.012, 0.12, 1.1, 9.3], "600 K": [0.0077, 0.077, 0.75, 6.5], "900 K": [0.0055, 0.055, 0.54, 4.9]}, "conductivity_over_relaxation_time_by_axis_1e18_per_ohm_m_s": {"a": {"300 K": [0.008, 0.081, 0.82, 7.4], "600 K": [0.0057, 0.057, 0.56, 4.8], "900 K": [0.0039, 0.039, 0.38, 3.4]}, "b": {"300 K": [0.0097, 0.097, 0.96, 8.3], "600 K": [0.0069, 0.069, 0.69, 6.1], "900 K": [0.0056, 0.056, 0.55, 5.2]}, "c": {"300 K": [0.017, 0.17, 1.7, 12], "600 K": [0.01, 0.1, 1.0, 8.5], "900 K": [0.0071, 0.071, 0.7, 6.2]}}, "fermi_level_below_the_valence_band_top_eV": {"300 K": [-0.13, -0.07, 0.0, 0.08], "600 K": [-0.33, -0.21, -0.09, 0.04], "900 K": [-0.56, -0.38, -0.21, -0.02]}, "conductivity_mass_in_electron_masses": {"300 K": [2.4, 2.4, 2.5, 3.0], "600 K": [3.7, 3.7, 3.7, 4.3], "900 K": [5.1, 5.1, 5.2, 5.7]}, "seebeck_mass_in_electron_masses": {"300 K": [3.6, 3.6, 3.8, 4.2], "600 K": [3.8, 3.8, 3.9, 3.8], "900 K": [3.6, 3.6, 3.6, 3.5]}, "highest_power_factor_over_relaxation_time_1e10_W_per_m_K2_s": {"300 K": 13, "600 K": 19, "900 K": 22}, "doping_at_that_power_factor_per_cm3": {"300 K": 6e+20, "600 K": 9e+20, "900 K": 1e+21}, "seebeck_coefficient_at_that_power_factor_microvolt_per_K": {"300 K": 148, "600 K": 182, "900 K": 210}, "gap_of_these_bands_eV": 3.14}, "structure": {"cell": {"a": 10.026, "b": 5.247, "c": 7.093}, "sites": [["Pb", "4c", 0.1743, 0.25, 0.1051], ["V", "4c", 0.0287, 0.25, 0.5684], ["O", "4c", 0.1404, 0.25, 0.7313], ["O", "8d", 0.0894, 0.0061, 0.3875], ["Cl", "4c", 0.3951, 0.25, 0.4461]], "relaxed_in": "r²SCAN+rVV10", "starting_structure": "a measured one from the Crystallography Open Database"}, "ground_state": {"method": "r²SCAN+rVV10", "program": "dft", "energy_above_hull_meV_per_atom": 0, "magnetic_order": "none"}, "notes_on_the_results": {"notes": ["The bands are r²SCAN's, corrected by a fit to HSE06's own levels at 38 k-points. Near the edges the fit misses a point that is left out of it by about 2 meV, on average.", "The bands have a gap of 3.14 eV, against a gap of 2.27 eV in r²SCAN with spin–orbit coupling.", "Within 0.3 eV of their top, the valence bands have maxima at Γ (one valley), at the zone-boundary point k = (0, 0.5, 0.5) (one valley, shared by 2 bands, 0.04 eV lower), at the zone-boundary point k = (0.5, 0.5, 0) (one valley, shared by 2 bands, 0.24 eV lower) and at the zone-boundary point k = (0.5, 0.5, 0.5) (one valley, shared by 2 bands, 0.25 eV lower). Here k is in the reciprocal axes of the conventional cell. Valleys with a barrier of under 15 meV between them count as one. Where two bands cross, the interpolation can make the crossing look like a valley.", "The sums count the calculated bands' states within 1.2 eV of the band edges, with BoltzTraP2's limit on the Fermi function's argument (fd._FD_XMAX) set to 60. For the second set, our script finds the mean squared velocity at each energy in bins of 0.005 meV, on up to eight randomly shifted k-meshes.", "BoltzTraP2 interpolated the bands from 265 k-points that symmetry leaves distinct, and misses further points near the edges by about 1 meV. The crystal's lattice planes lie up to 10.0 Å apart, so each k-point near a band edge was put on a line of 12 across the zone, at right angles to those planes. As a check, the sums were repeated with lines of half as many, and with a Fourier series that is smoother from one line to the next, each time with other random shifts. That changes the given tables of Seebeck coefficients and conductivities by 4% or less, with a coefficient's size taken as at least 86 μV/K and at most 500.", "The highest power factor is sought among the dopings of 10¹⁷ to 10²¹ per cm³ that give the coefficient the carriers' own sign, and leave the Fermi level within 0.5 eV of the gap. At 900 K it is still rising at one of those limits."]}, "run_times": {"this_property": ["r²SCAN single point (24 atoms, 36 k-points): 14 s on 4 vCPUs (AMD EPYC).", "r²SCAN single point (24 atoms, 108 k-points): 11 s on 16 vCPUs (AMD EPYC).", "r²SCAN single point with band energies, 2 runs (24 atoms, 36 k-points): 13 s (bands at 46 k-points) and 15 s (bands at 64 k-points) on 16 vCPUs (AMD EPYC).", "r²SCAN single point with band energies (24 atoms, 36 k-points, bands at 16 k-points): 22 s on 4 vCPUs (AMD EPYC).", "r²SCAN+SOC single point with band energies, 6 runs (24 atoms, 36 k-points): from 19 s (bands at 11 k-points) to 71 s (bands at 62 k-points) on 16 vCPUs, summing to 4.7 min.", "Gaussian-process model of a hybrid's correction to the bands, 3 runs: 1 to 2 s each on 4 vCPUs (AMD EPYC), summing to 4 s.", "HSE06+SOC single point with band energies, 5 runs (24 atoms, 18 k-points, bands at 6 k-points, light settings): 2.6 to 5.6 min each on 32 vCPUs (Intel Xeon), summing to 20 min.", "r²SCAN+SOC single point with band energies, 3 runs (24 atoms, 36 k-points): from 54 s (bands at 53 k-points) to 2.5 min (bands at 52 k-points) on 16 vCPUs (Intel Xeon), summing to 4.7 min.", "BoltzTraP2, band interpolation and Boltzmann transport, 3 runs (24 atoms, 18 bands): from 18 s to 21 s (both of those: 265 irreducible k-points) on 4 vCPUs (AMD EPYC), summing to 58 s.", "BoltzTraP2, band interpolation and search for valleys (24 atoms, 18 bands, 113 irreducible k-points): 3 s on 4 vCPUs (AMD EPYC).", "Together these used 13 vCPU-hours."]}}